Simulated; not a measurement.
{"material": "bilayer Zr₅As₂Te₄", "family": "van der Waals bilayers", "design": {"layer": "Zr5As2Te4"}, "joint": "bilayer Zr₅As₂Te₄", "method": "Two layers in vacuum, at 0 K, with their atoms and lattice relaxed in r²SCAN+rVV10 (PAW, 500 eV, and 700 eV for the lattice). They are also pressed up to 1.2 Å closer and relaxed again, and the lower minimum is kept. Stiffnesses are those between the layers' centres of mass, with each plane of atoms free to move as a whole, and that for shear is the mean of two directions. The parted layers keep the joint's lattice. Where a crystal has two unlike gaps that alternate, only one is calculated. Band gaps are found on a k-mesh, where any spin–orbit shift is r²SCAN's, and any shift to HSE06 is interpolated from a mesh that may be coarser. Energies and forces have no spin–orbit coupling or dipole correction. No other stacking, magnetic order or charge-density wave is sought.", "check_against_measurements": {"summary": "Against the shear modes of few-layer graphene, hBN and 18 stacks of chalcogenides, measured by Raman scattering or pump and probe, the mean shear stiffness was 38% off in a change between two of them, and it met the check's bar only without Bi₂Te₃ (Zhao et al., 2014), which had been set aside beforehand. It was too low in every case, and by 26 to 62% in the tellurides, among them MnBi₂Te₄ (Bartram et al., 2022), the only magnet or ternary, and one crystal's softer direction was threefold off (Froehlicher et al., 2017). Against breathing modes the normal stiffness was too low in 17 of 20 crystals, and most of its error is from Bi₂Te₃ and MnBi₂Te₄, whose measurements others contradict. The gap was 0.15 Å wider on average than 26 bulk crystals' (Crystallography Open Database), or 0.08 Å without the four whose outermost atoms are pnictogens. The work of separation missed its bar, and at 0.19 J/m² off in a change did no better than predicting none.", "properties": {"shear stiffness": {"bar": "met", "least_change_taken_as_resolved": "40%"}, "normal stiffness": {"bar": "missed, with an error in a change of 76% on all 20 crystals, against a bar of 28%, and 104% for predicting no change", "least_change_taken_as_resolved": "80%"}, "gap between the layers": {"bar": "missed, with an error in a change of 0.33 Å, against a bar of 0.15, and 0.64 for predicting no change", "least_change_taken_as_resolved": "0.35 Å"}}, "failed": {"work of separation": "an error in a change of 0.19 J/m², against a bar of 0.10 and 0.19 for predicting no change"}}, "start": "The layers began as they lie in a library's structure of the crystal, which a learned potential had relaxed. The library doesn't list that structure as measured. Their gap began at 3.94 Å. Once relaxed, they were pressed 1.2 Å closer and relaxed again, which led to the same energy, within 0.002 J/m².", "spins": "The calculation has no spin polarisation.", "k_mesh": [16, 16], "values": {"normal_stiffness_GPa_per_nm": 44.0, "breathing_mode_per_cm": 13.1, "breathing_mode_share_of_rigid_motion": 0.98, "shear_stiffness_GPa_per_nm": 16.8, "shear_modes_per_cm": [8.1, 8.2], "gap_between_outermost_nuclei_angstrom": 3.264, "nearest_atoms": "Te–Te", "nearest_distance_angstrom": 3.96, "work_of_separation_J_per_m2": 0.382, "rigid_pull_angstrom_and_J_per_m2": [[-0.357, 0.0512], [-0.177, 0.0107], [0.003, 0.0], [0.183, 0.0083], [0.363, 0.028], [0.543, 0.0538], [0.723, 0.0821], [0.903, 0.1106], [1.083, 0.1379]], "one_layer_as_it_lies_in_the_joint": {"method": "r²SCAN+rVV10 without spin–orbit coupling", "band_gap_eV": 0}, "bilayer": {"method": "r²SCAN+rVV10 without spin–orbit coupling", "band_gap_eV": 0}}, "structure_before_relaxing": {"lattice_angstrom": [[3.8929, 0.0, 0.0], [-1.9464, 3.3713, 0.0], [0.0, 0.0, 54.0]], "symbols": ["Zr", "As", "Zr", "Te", "Zr", "Zr", "Te", "Te", "Zr", "As", "Te", "Zr", "As", "Zr", "Te", "Zr", "Zr", "Te", "Te", "Zr", "As", "Te"], "positions_angstrom": [[0.0, 0.0, 20.227], [1.946, 1.124, 21.682], [0.0, 0.0, 16.334], [0.0, 2.248, 18.225], [0.0, 2.248, 23.179], [0.0, 0.0, 12.44], [1.946, 1.124, 14.442], [0.0, 0.0, 25.032], [1.946, 1.124, 9.488], [0.0, 2.248, 10.985], [0.0, 0.0, 7.635], [1.946, 1.124, 41.56], [0.0, 2.248, 43.015], [1.946, 1.124, 37.666], [0.0, 0.0, 39.558], [0.0, 0.0, 44.512], [1.946, 1.124, 33.773], [0.0, 2.248, 35.775], [1.946, 1.124, 46.365], [0.0, 2.248, 30.821], [0.0, 0.0, 32.318], [1.946, 1.124, 28.968]], "layer": [0, 0, 0, 0, 0, 0, 0, 0, 0, 0, 0, 1, 1, 1, 1, 1, 1, 1, 1, 1, 1, 1]}, "structure": {"lattice_angstrom": [[3.877, 0.0, 0.0], [-1.9385, 3.3575, 0.0], [0.0, 0.0, 54.0]], "symbols": ["Zr", "As", "Zr", "Te", "Zr", "Zr", "Te", "Te", "Zr", "As", "Te", "Zr", "As", "Zr", "Te", "Zr", "Zr", "Te", "Te", "Zr", "As", "Te"], "positions_angstrom": [[0.0, 0.0, 20.566], [1.938, 1.119, 22.017], [0.0, 0.0, 16.696], [0.0, 2.238, 18.577], [0.0, 2.238, 23.518], [0.0, 0.0, 12.829], [1.938, 1.119, 14.816], [0.0, 0.0, 25.366], [1.938, 1.119, 9.876], [0.0, 2.238, 11.375], [0.0, 0.0, 8.024], [1.938, 1.119, 41.168], [0.0, 2.238, 42.622], [1.938, 1.119, 37.301], [0.0, 0.0, 39.181], [0.0, 0.0, 44.121], [1.938, 1.119, 33.431], [0.0, 2.238, 35.42], [1.938, 1.119, 45.973], [0.0, 2.238, 30.479], [0.0, 0.0, 31.98], [1.938, 1.119, 28.631]], "layer": [0, 0, 0, 0, 0, 0, 0, 0, 0, 0, 0, 1, 1, 1, 1, 1, 1, 1, 1, 1, 1, 1]}, "run_times": ["r²SCAN+rVV10 relaxation of the lattice in the DFT code, 2 runs (22 atoms): 236 to 331 s each on 16 vCPUs (AMD EPYC).", "r²SCAN+rVV10 relaxation, 3 runs (11 to 22 atoms): 20 to 73 s each on 16 vCPUs (AMD EPYC, Intel Xeon).", "r²SCAN+rVV10 single points, 19 runs (22 atoms): 86 to 2,737 s each on 16 vCPUs (AMD EPYC, Intel Xeon).", "r²SCAN+rVV10 band edges, 2 runs (11 to 22 atoms): 12 to 39 s each on 16 vCPUs (AMD EPYC, Intel Xeon)."]}